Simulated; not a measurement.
{"material": "amorphous Nb₀.₇Hf₀.₃O₂.₃₅ on 4H-SiC", "family": "amorphous insulators on GaN and silicon carbide", "design": {"channel": "4H-SiC", "host": "Nb", "guest": "Hf", "share": 0.3, "nitrogen": 0}, "what": "one cell of amorphous Nb₀.₇Hf₀.₃O₂.₃₅", "formula": "Hf9Nb20O68", "method": "Quenched from the melt with the learned potential PET-MAD, which also gave the vibrations, and relaxed with its cell in r²SCAN (our DFT code). The gap with vibrations is from one snapshot, so its difference from the gap at rest is noisy. A gap is at Γ. It passes over one filled level for every 20 anions, and up to as many empty ones that are spread over fewer than ten atoms. The number of empty levels that are passed over is 0 in r²SCAN, 0 in HSE06, and in dielectric-dependent PBE0 0 at rest and 3 in the snapshot. So those four gaps may not all end on the same level. With no empty level passed over in each, and the same filled ones, the gaps would be 3.68, 4.72, 5.52 and 5.02 eV. Our DFT code is version 0.2.0, and VASP is version 6.6.1, in our patched build r10. PET-MAD gives forces in two ways, as the gradient of its energy and by a quicker direct prediction, which needn't agree with it. This cell was quenched with the gradient, and the glasses in the method's own check against measurements with the direct forces. The optical permittivity is from r²SCAN in VASP.", "check_against_measurements": {"summary": "Barriers for holes were compared with 18 photoemission values from three groups, mostly of simple oxides on GaN. A change of insulator within one group's values was 0.63 eV off, against 1.03 eV for predicting no change, but among the metal oxides alone it was hardly better than predicting no change. Barriers for electrons failed the same check (1.6 eV off, no better than no change), and oxynitrides, the interface's own dipole and the other properties are unchecked.", "properties": {"barrier for holes": {"bar": "missed, with an error in a change of 0.63 eV, where 0.5 was allowed and predicting no change gives 1.03", "least_change_taken_as_resolved": "0.65 eV"}}, "failed": {"barrier for electrons": "an error in a change of 1.63 eV, against a bar of 0.50 and 1.60 for predicting no change"}}, "known_limit": "Against 12 measured cases on GaN and SiC, ten of this method's conduction edges were within about 0.8 eV, as often high as low. MgO's was about 3 eV too low, and that of an oxide of Al and Ti 1.5 eV too high. So a change in the barrier for electrons between insulators was no better than predicting none.", "caveats": ["By our own rule, a cell is partly crystallised if its cations' strongest Bragg peak is over half a perfect crystal's. Glassy ones have 0.15 to 0.4 of it, and some lie between.", "The hybrid's gaps of these glasses can miss those of real films by about 2 eV either way. Silica's is 9.9 eV against a measured 8.9 (Afanas'ev and Stesmans, 2000), and MgO's barriers on GaN are 2.3 eV for holes and 0.1 for electrons, against a measured 1.2 and 2.8 (Supardan and colleagues, 2019)."], "quench_ps": 14.7, "partly_crystallised": false, "density_g_cm3": 5.098, "optical_permittivity_zz": 3.945, "gap_ev": {"r2scan": 3.676, "hse06": 4.718, "dielectric_dependent_pbe0": 5.517, "dielectric_dependent_pbe0_with_vibrations": 5.432}, "cations": {"Hf": {"anions_around": 6.222, "median_bond_angstrom": 2.092}, "Nb": {"anions_around": 5.15, "median_bond_angstrom": 1.925}}, "largest_force_left_ev_angstrom": 0.055, "structure_from_learned_potential": {"lattice_angstrom": [[11.415, 0.0, 0.0], [0.0, 11.415, 0.0], [0.0, 0.0, 11.415]], "sites_fractional": [["O", 0.2059, 0.8975, 0.8035], ["Hf", 0.6234, 0.6404, 0.9599], ["Hf", 0.0211, 0.4338, 0.0576], ["Hf", 0.3889, 0.2301, 0.6368], ["O", 0.43, 0.0534, 0.5419], ["O", 0.4758, 0.2426, 0.9802], ["O", 0.19, 0.6881, 0.3315], ["Nb", 0.7058, 0.2199, 0.6323], ["O", 0.4283, 0.9253, 0.8797], ["Nb", 0.6067, 0.8907, 0.8647], ["O", 0.3562, 0.4908, 0.3536], ["O", 0.2325, 0.9557, 0.4308], ["Nb", 0.4481, 0.0763, 0.9733], ["O", 0.5474, 0.7892, 0.0517], ["O", 0.5783, 0.4731, 0.9029], ["O", 0.5579, 0.2367, 0.6958], ["O", 0.9851, 0.2687, 0.1408], ["Nb", 0.377, 0.0106, 0.3682], ["O", 0.7338, 0.335, 0.5272], ["O", 0.9765, 0.7982, 0.8536], ["O", 0.3815, 0.6401, 0.1793], ["Hf", 0.065, 0.8248, 0.7022], ["O", 0.0729, 0.7927, 0.5241], ["Nb", 0.2873, 0.5854, 0.0675], ["O", 0.5087, 0.6027, 0.4724], ["Nb", 0.5231, 0.6777, 0.6098], ["Nb", 0.5669, 0.9573, 0.5545], ["O", 0.9437, 0.3757, 0.9106], ["O", 0.1867, 0.525, 0.5259], ["O", 0.3301, 0.134, 0.7723], ["O", 0.5276, 0.7303, 0.8304], ["O", 0.0503, 0.1018, 0.9499], ["O", 0.2333, 0.1853, 0.541], ["O", 0.0027, 0.3045, 0.5642], ["Nb", 0.2364, 0.5232, 0.6743], ["Nb", 0.0835, 0.1563, 0.5758], ["O", 0.0248, 0.6009, 0.9875], ["O", 0.0775, 0.008, 0.665], ["O", 0.6751, 0.4777, 0.3176], ["Nb", 0.5374, 0.8562, 0.1994], ["O", 0.8816, 0.7745, 0.1193], ["O", 0.586, 0.5504, 0.1103], ["O", 0.3646, 0.1479, 0.2858], ["Nb", 0.9744, 0.3539, 0.754], ["Nb", 0.1335, 0.1738, 0.065], ["Nb", 0.9673, 0.1647, 0.2792], ["Nb", 0.9042, 0.7068, 0.9663], ["O", 0.0002, 0.1143, 0.4351], ["O", 0.2923, 0.6922, 0.9434], ["Nb", 0.1347, 0.8281, 0.3838], ["O", 0.8184, 0.8142, 0.389], ["O", 0.2072, 0.3309, 0.319], ["O", 0.1893, 0.6961, 0.7157], ["O", 0.6941, 0.9152, 0.1977], ["O", 0.4394, 0.2898, 0.4704], ["Nb", 0.7675, 0.3924, 0.2196], ["Nb", 0.37, 0.3183, 0.3294], ["O", 0.114, 0.4573, 0.7608], ["O", 0.6374, 0.9328, 0.7122], ["O", 0.441, 0.83, 0.6294], ["O", 0.3912, 0.6144, 0.6992], ["O", 0.8696, 0.05, 0.2311], ["O", 0.7321, 0.803, 0.9228], ["Hf", 0.889, 0.4238, 0.4902], ["O", 0.6287, 0.8038, 0.516], ["Nb", 0.7861, 0.7276, 0.5451], ["O", 0.8946, 0.4635, 0.6682], ["O", 0.2686, 0.0936, 0.9925], ["O", 0.8414, 0.594, 0.481], ["O", 0.877, 0.4854, 0.1506], ["O", 0.4779, 0.375, 0.2126], ["O", 0.4794, 0.0219, 0.1145], ["O", 0.6807, 0.3235, 0.1006], ["O", 0.0062, 0.4691, 0.3716], ["O", 0.7904, 0.5938, 0.9371], ["O", 0.8347, 0.2318, 0.7295], ["Nb", 0.5329, 0.3899, 0.0324], ["Hf", 0.1696, 0.5079, 0.3452], ["Hf", 0.1785, 0.0703, 0.8219], ["O", 0.3727, 0.8888, 0.2575], ["O", 0.6857, 0.0766, 0.5452], ["O", 0.1561, 0.5206, 0.1571], ["O", 0.021, 0.8798, 0.2813], ["O", 0.8531, 0.2936, 0.3297], ["O", 0.5701, 0.7258, 0.2846], ["O", 0.3303, 0.3871, 0.6796], ["Nb", 0.8481, 0.8771, 0.2457], ["Hf", 0.3428, 0.7768, 0.7966], ["O", 0.8878, 0.7962, 0.644], ["Hf", 0.511, 0.5582, 0.2882], ["O", 0.1632, 0.3254, 0.0196], ["O", 0.679, 0.6447, 0.6539], ["O", 0.3706, 0.4604, 0.0155], ["O", 0.5397, 0.9597, 0.3796], ["O", 0.1145, 0.1084, 0.2193], ["O", 0.6101, 0.0443, 0.9249], ["O", 0.0899, 0.2143, 0.7433]]}, "structure_after_r2scan": {"lattice_angstrom": [[11.407, -0.008, -0.04], [-0.008, 11.369, 0.052], [-0.04, 0.052, 11.435]], "sites_fractional": [["O", 0.2074, 0.8979, 0.8021], ["Hf", 0.6251, 0.6403, 0.9604], ["Hf", 0.0208, 0.4335, 0.0573], ["Hf", 0.3897, 0.2291, 0.638], ["O", 0.4303, 0.0535, 0.5403], ["O", 0.4726, 0.2446, 0.9798], ["O", 0.1873, 0.6892, 0.3278], ["Nb", 0.7067, 0.2169, 0.6319], ["O", 0.4298, 0.9247, 0.879], ["Nb", 0.6084, 0.8928, 0.8646], ["O", 0.3557, 0.4914, 0.3519], ["O", 0.2339, 0.955, 0.4303], ["Nb", 0.4472, 0.0773, 0.9691], ["O", 0.549, 0.7886, 0.0517], ["O", 0.5761, 0.4754, 0.9045], ["O", 0.5592, 0.2335, 0.696], ["O", 0.9849, 0.2669, 0.1397], ["Nb", 0.3769, 0.0117, 0.3665], ["O", 0.7321, 0.3331, 0.5263], ["O", 0.9785, 0.7995, 0.8546], ["O", 0.3829, 0.6432, 0.1785], ["Hf", 0.0654, 0.8242, 0.7023], ["O", 0.0748, 0.7913, 0.5244], ["Nb", 0.2851, 0.589, 0.0694], ["O", 0.5093, 0.6016, 0.4736], ["Nb", 0.5245, 0.6763, 0.6105], ["Nb", 0.5666, 0.9565, 0.5538], ["O", 0.943, 0.3772, 0.91], ["O", 0.1892, 0.5252, 0.5259], ["O", 0.3315, 0.1323, 0.7749], ["O", 0.53, 0.7313, 0.8307], ["O", 0.0498, 0.0989, 0.9523], ["O", 0.2321, 0.1844, 0.5447], ["O", 0.0028, 0.3044, 0.5641], ["Nb", 0.2381, 0.5227, 0.6746], ["Nb", 0.0815, 0.1559, 0.5763], ["O", 0.0275, 0.6026, 0.9887], ["O", 0.0746, 0.0075, 0.6667], ["O", 0.6766, 0.4778, 0.3185], ["Nb", 0.5363, 0.8558, 0.1981], ["O", 0.8812, 0.7745, 0.1204], ["O", 0.5879, 0.5505, 0.1114], ["O", 0.3633, 0.1495, 0.2828], ["Nb", 0.9748, 0.3532, 0.7549], ["Nb", 0.134, 0.1726, 0.0657], ["Nb", 0.9675, 0.1641, 0.2785], ["Nb", 0.9057, 0.7084, 0.9676], ["O", 0.0004, 0.1137, 0.4345], ["O", 0.2937, 0.6951, 0.9438], ["Nb", 0.134, 0.8284, 0.3837], ["O", 0.817, 0.8152, 0.3887], ["O", 0.2051, 0.3304, 0.322], ["O", 0.1899, 0.6951, 0.716], ["O", 0.6919, 0.9174, 0.1979], ["O", 0.4387, 0.2886, 0.4711], ["Nb", 0.7658, 0.3925, 0.2185], ["Nb", 0.3687, 0.3191, 0.3301], ["O", 0.1151, 0.4558, 0.76], ["O", 0.6385, 0.933, 0.7115], ["O", 0.4422, 0.8295, 0.6288], ["O", 0.3922, 0.614, 0.701], ["O", 0.8681, 0.0508, 0.2288], ["O", 0.7342, 0.8057, 0.9231], ["Hf", 0.887, 0.4235, 0.4905], ["O", 0.6293, 0.8033, 0.516], ["Nb", 0.7867, 0.7278, 0.5445], ["O", 0.8944, 0.4628, 0.6672], ["O", 0.2683, 0.0939, 0.9924], ["O", 0.8398, 0.5941, 0.4802], ["O", 0.8771, 0.4846, 0.1501], ["O", 0.4779, 0.3752, 0.2134], ["O", 0.4788, 0.0199, 0.1097], ["O", 0.6781, 0.3227, 0.1003], ["O", 0.005, 0.47, 0.3729], ["O", 0.7923, 0.5948, 0.9373], ["O", 0.8359, 0.23, 0.7287], ["Nb", 0.5302, 0.3906, 0.034], ["Hf", 0.168, 0.5078, 0.3459], ["Hf", 0.1774, 0.0702, 0.8237], ["O", 0.3722, 0.8898, 0.2565], ["O", 0.6875, 0.0745, 0.5442], ["O", 0.1558, 0.5186, 0.1583], ["O", 0.0188, 0.8821, 0.2832], ["O", 0.8524, 0.2934, 0.3278], ["O", 0.5719, 0.7254, 0.2851], ["O", 0.3324, 0.3858, 0.6796], ["Nb", 0.8465, 0.8776, 0.2451], ["Hf", 0.3437, 0.7769, 0.7965], ["O", 0.8889, 0.7957, 0.6438], ["Hf", 0.5125, 0.5586, 0.289], ["O", 0.1623, 0.3251, 0.0183], ["O", 0.6804, 0.6431, 0.6544], ["O", 0.369, 0.4643, 0.019], ["O", 0.5391, 0.9597, 0.3787], ["O", 0.1142, 0.1064, 0.2201], ["O", 0.609, 0.0481, 0.9203], ["O", 0.0883, 0.2127, 0.7448]]}, "run_times": ["r²SCAN and HSE06 on the channel's crystal in our DFT code (8 atoms): 8 s on 16 vCPUs (Intel Xeon).", "melt and quench of the insulator on the channel with PET-MAD, 10 runs (274 atoms): 1,263 to 2,039 s each on 16 vCPUs (AMD EPYC).", "r²SCAN relaxation of the stack in our DFT code, 10 runs (370 atoms): 253 to 561 s each on 16 vCPUs (AMD EPYC, Intel Xeon).", "melt, quench and vibrations of the glass with PET-MAD, on its energy's gradient, 6 runs (97 atoms): 3,056 to 4,097 s each on 4 vCPUs (AMD EPYC).", "r²SCAN relaxation of the glass in our DFT code, 6 runs (97 atoms): 85 to 609 s each on 16 vCPUs (AMD EPYC).", "levels of the glass in our DFT code, once with HSE06 and twice with dielectric-dependent PBE0, 6 runs (97 atoms): 247 to 497 s each on 16 vCPUs (AMD EPYC, Intel Xeon)."]}